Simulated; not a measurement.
{"formula": "MnPt14Ga", "space_group": "Amm2", "property": "magnetic ground state among collinear orders", "method": {"name": "r²SCAN", "program": "dft", "known_error": "On metals of V to Ni other than oxides and halides in our tests, it told rightly whether a magnet has a net moment or is an antiferromagnet in 82 of 96, made strong magnets' net moments 14% too large on average, and gave moments to 13 of 22 that have no magnetic order. Its competing phases and elements may have used any of our builds. Put on one zero, their energies agreed within 0.13 meV per atom in nine of ten, but about one magnetic run in fifty ended in another state."}, "notes": ["The moments are spins alone, and a site's is that within a sphere whose radius is about 0.4 of its atom's shortest bond.", "A label such as Pt2 counts that element's sites, in the structure's order.", "The values with spin–orbit coupling rest on a further run, with no atom moved and the spins started along c. All the others leave it out.", "Plain r²SCAN's moments in the antiferromagnetic metals that we tested were about right where the measured ones are large, but 1 to 2 μB too high where those are about 2 μB or less. Plain r²SCAN also gives moments, small or large, to many metals that have no magnetic order."], "caution": "Some of these results are doubtful; see the notes after them.", "values": {"magnetic_order": "antiferromagnetic", "kind_of_order_is_decided_in_this_method": true, "net_moment_μB_per_formula_unit": 0.0, "site_moments_μB": {"Mn": [4.03, -4.03], "Pt2": [0.13, -0.13], "Pt3": [0.04, -0.04]}, "with_spin_orbit": {"sizes_of_spin_moments_μB": {"Mn": 4.01}}, "without_it_on_the_same_k_points": {"sizes_of_spin_moments_μB": {"Mn": 4.03}}, "list_of_orders": [{"order": "the ground state's order (spins opposed in 2/3 of the Mn–Mn pairs at 5.49 Å and none at 9.35 Å)", "energy_meV_per_magnetic_atom": -47}, {"order": "spins opposed in 2/3 of the Mn–Mn pairs at 5.49 Å and all at 9.35 Å", "energy_meV_per_magnetic_atom": -24}, {"order": "parallel spins", "energy_meV_per_magnetic_atom": 0}, {"order": "spins opposed in none of the Mn–Mn pairs at 5.49 Å and all at 9.35 Å", "energy_meV_per_magnetic_atom": 21}]}, "structure": {"cell": {"a": 9.365, "b": 5.495, "c": 9.492}, "sites": [["Mn", "2a", 0, 0, 0], ["Pt", "2b", 0.5, 0, 0.0753], ["Pt", "2b", 0.5, 0, 0.5761], ["Pt", "4c", 0.2468, 0, 0.8117], ["Pt", "4c", 0.2489, 0, 0.3093], ["Pt", "4d", 0, 0.2479, 0.2569], ["Pt", "4e", 0.5, 0.2501, 0.3269], ["Pt", "8f", 0.2362, 0.2481, 0.5606], ["Ga", "2a", 0, 0, 0.5014]], "relaxed_in": "r²SCAN", "starting_structure": "a calculated one from the Alexandria database"}, "ground_state": {"method": "r²SCAN", "program": "dft", "energy_above_hull_meV_per_atom": 61}, "notes_on_the_results": {"notes": ["By their coarse meshes of k-points, the list's energies can be several meV off.", "The crystal's relaxation moved far from the starting structure.", "Spins are opposed in 2/3 of the Mn–Mn pairs at 5.49 Å. The spins form alternating (001) layers, 4.7 Å apart.", "This is the lowest state found from six collinear starts. The list's distances and energies, per Mn, are from rougher runs with fewer k-points, on the structure relaxed from parallel spins. With the two compared states relaxed and with the full k-points, this state lies 43 meV per Mn below parallel spins. The list leaves out further states, from +3.2 up."]}}